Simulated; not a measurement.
{"formula": "AgRh(SO4)2", "space_group": "C2/m", "property": "band gap under pressure", "method": {"name": "r²SCAN, from cells of slightly less and more volume with the shape and atoms relaxed, at 0 K", "program": "dft", "known_error": "In our tests of r²SCAN on nine mostly stiff crystals without moments, the gap's dE/d ln V was on average 1.0 eV from the measured one and its dE/dP 7 meV per GPa, though a soft crystal's error per GPa can be many times that."}, "notes": ["The remaining notes are on the crystal's structure and ground state.", "r²SCAN puts Cu's and Ag's filled d levels too high, so such a compound's gap is typically 0.8 to 1.5 eV too narrow, and can close."], "caution": "Some of these results are doubtful; see the notes after them.", "structure": {"cell": {"a": 7.941, "b": 5.17, "c": 7.276, "beta": 93.01}, "sites": [["Ag", "2a", 0, 0, 0], ["Rh", "2c", 0, 0, 0.5], ["S", "4i", 0.3664, 0, 0.7134], ["O", "4i", 0.2534, 0, 0.5452], ["O", "4i", 0.2878, 0, 0.8874], ["O", "8j", 0.0211, 0.2646, 0.2943]], "relaxed_in": "r²SCAN", "starting_structure": "a calculated one from the Materials Project"}, "values": {"gap_slope_with_pressure_meV_per_GPa": 7.3, "gap_slope_with_log_volume_eV": -0.34, "least_direct_gap_slope_with_log_volume_eV": -0.27, "hydrostatic_bulk_modulus_GPa": 45.7}, "ground_state": {"method": "r²SCAN", "program": "dft", "energy_above_hull_meV_per_atom": 0, "band_gap_eV": 1.6, "magnetic_order": "none"}, "notes_on_the_results": {"notes": ["With 2% less and more volume (steps of 0.02 in ln V), and the shape and atoms relaxed, the pressure changes by +0.99 and −0.83 GPa, which is a bulk modulus of 45.7 GPa. Each 1% of volume changes a by 0.38%, b by 0.07% and c by 0.51%, and the angles too.", "The r²SCAN gap changes by +9 meV when squeezed and by −4 meV when stretched, so dE/d ln V is −0.34 eV and dE/dP is 7.3 meV per GPa. The two sides differ, so that slope is rough.", "The least direct gap changes by +6 meV when squeezed and by −4 meV when stretched, so its dE/d ln V is −0.27 eV and its dE/dP is 5.8 meV per GPa.", "A slope of under 1 eV in the volume is within the method's error, so even its sign is unsure."]}, "run_times": {"this_property": ["r²SCAN relaxation in a fixed cell, 9 runs (12 atoms, 288 k-points): from 9 s (2 steps) to 22 s (6 steps) on 16 vCPUs (AMD EPYC), summing to 2.5 min.", "r²SCAN single point with band energies, 3 runs (12 atoms, 64 k-points, bands at 45 k-points): 15 to 25 s each on 4 vCPUs (AMD EPYC), summing to 56 s.", "Together these used 43 vCPU-minutes."]}}